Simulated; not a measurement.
{"formula": "V3Ir", "space_group": "Pm-3n", "property": "relaxed structure and ground state", "method": {"name": "rVV10", "program": "VASP 6.6.1", "in_general": "The crystal is relaxed with density functional theory in VASP, a plane-wave PAW code, using rVV10, a nonlocal van der Waals functional, with spin. DFT starts from a learned potential's guess (PET-MAD or PET-OMat) where that lies near the starting structure, and from the starting structure too where the guess goes far. A few collinear magnetic orders are tried wherever a moment survives, and the relaxation keeps the starting symmetry unless such an order lowers it. All this is at 0 K, for perfectly ordered crystals, without zero-point energy, spin–orbit coupling or a Hubbard U. VASP gives the energies, forces and stresses, and our own optimiser moves the atoms and the cell, with the stress corrected for the finite cutoff."}, "structure": {"cell": {"a": 4.81}, "sites": [["V", "6c", 0.25, 0, 0.5], ["Ir", "2a", 0, 0, 0]], "relaxed_in": "rVV10", "starting_structure": "a measured one from the Crystallography Open Database", "before_relaxation": {"space_group": "Pm-3n", "cell": {"a": 4.786}, "sites": [["V", "6c", 0.25, 0, 0.5], ["Ir", "2a", 0, 0, 0]]}}, "values": {"volume_Å3_per_atom": 13.91, "density_g_per_cm3": 10.29, "formation_energy_eV_per_atom": -0.467, "band_gap_eV": 0.0, "magnetic_order": "none"}, "measured": ["Measured at an unlisted temperature: a = 4.786 Å (Giessen et al., Journal of the Less-Common Metals 13, 62, 1967; COD 1523683). The relaxed volume is 1.5% larger."], "notes_on_the_results": {"notes": ["Relaxed V₃Ir: space group Pm-3n, 8 atoms in the primitive cell, 13.91 Å³ per atom, 10.29 g/cm³", "Neighbours: V has 10 V (2 at 2.41 and 8 at 2.95 Å) and 4 Ir at 2.69 Å. Ir has 12 V at 2.69 Å [icosahedron].", "Formation energy: −0.467 eV per atom, from bcc V (space group Im-3m) and fcc Ir (space group Fm-3m).", "Magnetism: no moments. No lower state came from starting with parallel or opposed spins.", "Band gap (rVV10): none, so it is a metal. The density of states at the Fermi level, averaged over about 0.1 eV, is 0.60 per eV per atom."]}, "run_times": {"this_calculation": ["VASP, rVV10 single point, 7 runs (8 atoms): from 31 s (256 k-points, light settings) to 1.7 min (256 k-points, spin-polarised, light settings) on 16 vCPUs, summing to 8.1 min.", "VASP, rVV10 single point, 3 runs (16 atoms, 128 k-points, spin-polarised, light settings): 3.8 to 4.9 min each on 32 vCPUs, summing to 13 min.", "The learned potential PET-OMat, finite-difference Hessian to precondition DFT's relaxation (8 atoms): 13 s on 4 vCPUs (AMD EPYC).", "VASP, rVV10 relaxation (8 atoms, 256 k-points, 3 steps): 2.4 min on 16 vCPUs (AMD EPYC).", "VASP, rVV10 single point with band energies (8 atoms, 500 k-points, bands at 72 k-points): 2.4 min on 16 vCPUs (AMD EPYC).", "Together these used 10 vCPU-hours."]}}